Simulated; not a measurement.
{"material": "I4₁md NbP(101) on P2₁/m MoTe₂(001)", "family": "joints between two conductors", "design": {"substrate": "MoTe2 P2_1/m", "film": "NbP", "fit": 1}, "method": "One abrupt interface between two stoichiometric slabs in vacuum, at 0 K, with the film strained to the substrate. Indices are on the axes of each space group's standard setting. Each crystal was relaxed beforehand in r²SCAN+rVV10 in VASP. The learned potential PET-MAD ranked its faces and endings, and with D3 chose the arrangement, and but for magnetic metals and some other magnets set the film's thinning and inner displacements and each slab's far face, which DFT holds as they are. r²SCAN+rVV10 in our DFT code (PAW, 480 eV, dipole correction) relaxed up to 6 Å on each side of the interface, and the same atoms of each slab alone, for up to three pairs of endings. The values are those of the pair with the highest work of separation less the cost of its two cuts, which is the potential's less what the bare slabs gain in DFT.", "check_against_measurements": {"summary": "The works were compared with published values for 30 pairs. The 6 pairs of solid elements, whose values rest on estimated surface energies, were 0.27 J/m² off (root mean square), but the 24 of a metal on a carbide, nitride or boride, mostly measured as liquid drops and then raised by 28% (the median by which the solid metals' calculated surface energies exceed their liquids' measured surface tensions), were 1.3 J/m² too high on average, and their differences hardly beat predicting none (1.15 against 1.26 J/m²). The work functions of 41 faces, nearly all of elements, were 0.31 eV off, and 0.11 eV too low on average. Works between other compounds, and the distance, are unchecked. About a fifth of the library was added after this comparison: most of its magnets, ordered alloys and semimetals, every crystal of over 24 atoms, and those with Pr, Nd or a noble gas.", "properties": {"work of separation": {"bar": "missed, with an error in a change of 1.18 J/m², against a bar of 0.45 and 1.44 for predicting no change", "least_change_taken_as_resolved": "1.45 J/m²"}, "contact potential": {"bar": "missed, with an error in a change of 0.41 eV, against a bar of 0.30 and 0.82 for predicting no change", "least_change_taken_as_resolved": "0.45 eV"}}}, "warnings": ["Nothing tests how far the two crystals would react in time, or whether this interface could be grown. Other faces, endings or oxygen contents can give very different values."], "caution": "Some of these results are doubtful; see the notes after them.", "substrate": {"formula": "MoTe2", "space_group": "P2_1/m", "lattice_lengths_A": [6.331, 3.497, 14.167], "face": "(001)", "cells_in_the_ending": 1, "outer_planes_before_relaxing": "Te, Te at 0.6 Å, Mo₂ at 2.1 Å", "on_the_relaxed_bare_face": "each element's outermost atom lies at a depth of 0.0 Å for Te and 1.9 Å for Mo", "bare_work_function_eV": 4.74}, "film": {"formula": "NbP", "space_group": "I4_1md", "lattice_lengths_A": [3.334, 3.334, 11.399], "face": "(101)", "cells_in_the_ending": 1, "outer_planes_before_relaxing": "P, Nb at 0.5 Å, Nb at 1.3 Å, P at 2.4 Å", "on_the_relaxed_bare_face": "each element's outermost atom lies at a depth of 0.0 Å for P and 0.5 Å for Nb", "note": "The lattice lengths are the unstrained crystal's, and the bare levels the strained film's.", "bare_work_function_eV": 4.5}, "fit": "8 cells of NbP(101) on 7 of MoTe₂(001), with [11-1] along [130], in 155.0 Å² and 212 atoms; the film is strained by −0.6% and −1.5% in the plane and +1.0% along its normal", "values": {"work_of_separation_J_per_m2": 0.69, "shortest_distance_across_A": 2.77, "contact_potential_eV": -0.24}, "standard_errors": {"contact_potential_eV": 0.02}, "definitions": {"work_of_separation_J_per_m2": "The energy to part the interface into two relaxed slabs, with the film still strained.", "shortest_distance_across_A": "The shortest distance between an atom of the substrate and one of the film.", "contact_potential_eV": "The film's work function less the substrate's, on the bare faces that join.", "standard_errors": "Rough allowances for tied endings, a field in a slab, charge in r²SCAN's bands or a semimetal's gap on the k-mesh. They aren't statistical, and leave out the method's own error."}, "search": ["the learned potential PET-MAD, with D3's dispersion, relaxed 64 placings of 4 pairs of endings, and has a work of separation of 0.96 J/m² for this one", "MoTe₂ ends, before relaxing and in one cell of its face, in Te, Te at 0.6 Å, Mo₂ at 2.1 Å", "NbP ends, before relaxing and in one cell of its face, in P, Nb at 0.5 Å, Nb at 1.3 Å, P at 2.4 Å"], "other_endings": ["in the same DFT with MoTe₂ ending in another arrangement of the same planes, which ranks 0.00 J/m² behind: contact potential −0.27 eV and work of separation 0.69 J/m², with a bare work function of 4.77 eV for MoTe₂ and Nb–Te nearest across (its joined cell's furthest atom, of Te, moved 0.39 Å)", "in the same DFT with MoTe₂ ending in another arrangement of the same planes and NbP ending in P, P at 0.8 Å, Nb at 1.3 Å, Nb at 2.1 Å, which ranks 0.40 J/m² behind: contact potential +0.76 eV and work of separation 0.47 J/m², with a bare work function of 4.77 eV for MoTe₂, a bare work function of 5.53 eV for NbP and P–Te nearest across (its joined cell's furthest atom, of Te, moved 0.79 Å)", "another pair of endings ties with the first, in this ranking or in the potential's alone, so its values could have come first"], "bonding": "shortest distance across 2.77 Å (Nb–Te, the film's atom first); contacts within 1.17 times their covalent radii and 0.7 Å of both atoms' shortest: Nb–Te 5.8 per nm² at 2.77–3.40 Å, P–Te 1.3 per nm² at 2.77–2.82 Å", "structure": {"cell_A": [[-10.492, 6.331, 0.0], [-3.497, -12.662, 0.0], [0.0, 0.0, 38.4]], "symbols": "Te Te Mo Mo Te Te Te Te Mo Mo Te Te Te Te Mo Mo Te Te Te Te Mo Mo Te Te Te Te Mo Mo Te Te Te Te Mo Mo Te Te Te Te Mo Mo Te Te Te Te Mo Mo Te Te Te Te Mo Mo Te Te Te Te Mo Mo Te Te Te Te Mo Mo Te Te Te Te Mo Mo Te Te Te Te Mo Mo Te Te Te Te Mo Mo Te Te P Nb Nb P P Nb Nb P P Nb Nb P P Nb Nb P P Nb Nb P P Nb Nb P P Nb Nb P P Nb Nb P P Nb Nb P P Nb Nb P P Nb Nb P P Nb Nb P P Nb Nb P P Nb Nb P P Nb Nb P P Nb Nb P P Nb Nb P P Nb Nb P P Nb Nb P P Nb Nb P P Nb Nb P P Nb Nb P P Nb Nb P P Nb Nb P P Nb Nb P P Nb Nb P P Nb Nb P P Nb Nb P P Nb Nb P P Nb Nb P P Nb Nb P P Nb Nb P", "substrate_atoms": 84, "positions_from_the_learned_potential_A": [[-7.87, -2.7, 6.62], [-9.62, -5.89, 7.19], [-9.62, -2.03, 8.57], [-7.87, -4.32, 8.77], [-7.88, -0.47, 10.12], [-9.62, -3.66, 10.72], [-9.53, 0.11, 13.54], [-7.87, -3.1, 14.37], [-7.9, -0.55, 15.63], [-9.81, -4.53, 15.87], [-9.66, -2.05, 17.27], [-7.78, -5.15, 17.5], [-7.87, 3.63, 6.62], [-9.62, 0.44, 7.19], [-9.62, 4.3, 8.57], [-7.87, 2.01, 8.77], [-11.37, -6.8, 10.12], [-9.62, 2.67, 10.72], [-13.14, -6.18, 13.55], [-7.88, 3.38, 14.05], [-11.6, -6.89, 15.61], [-9.5, 1.83, 15.61], [-9.69, 4.24, 17.2], [-7.84, 1.26, 17.6], [-4.37, -2.7, 6.62], [-6.12, -5.89, 7.19], [-6.12, -2.03, 8.57], [-4.37, -4.32, 8.77], [-4.38, -0.47, 10.12], [-6.12, -3.66, 10.72], [-6.17, 0.03, 13.6], [-4.28, -3.01, 14.09], [-4.36, -0.53, 15.49], [-5.83, -4.51, 15.71], [-6.02, -2.08, 17.14], [-4.41, -5.22, 17.97], [-7.87, -9.03, 6.62], [-6.12, 0.44, 7.19], [-9.62, -8.36, 8.57], [-4.37, 2.01, 8.77], [-7.88, -6.8, 10.12], [-6.12, 2.67, 10.72], [-9.62, -6.19, 13.82], [-7.94, -9.28, 14.0], [-7.63, -6.92, 15.58], [-6.12, 1.79, 15.62], [-9.63, -8.39, 16.82], [-4.4, 1.08, 17.6], [-0.87, -2.7, 6.62], [-2.62, -5.89, 7.19], [-2.62, -2.03, 8.57], [-11.37, 2.01, 8.77], [-0.88, -0.47, 10.12], [-2.62, -3.66, 10.72], [-2.64, 0.17, 13.54], [-0.95, -3.07, 14.22], [-0.89, -0.52, 15.47], [-2.79, -4.56, 15.84], [-2.62, -2.06, 17.01], [-11.27, 1.16, 17.52], [-4.37, -9.03, 6.62], [-2.62, 0.44, 7.19], [-6.12, -8.36, 8.57], [-4.37, -10.65, 8.77], [-4.38, -6.8, 10.12], [-6.12, -9.99, 10.72], [-6.04, -6.2, 13.62], [-4.38, -9.36, 14.29], [-4.56, -6.92, 15.78], [-6.41, -10.78, 15.6], [-6.26, -8.42, 17.4], [-4.44, -11.36, 17.32], [-11.37, -2.7, 6.62], [-13.11, -5.89, 7.19], [-2.62, -8.36, 8.57], [-11.37, -4.32, 8.77], [-11.37, -0.47, 10.12], [-13.11, -3.66, 10.72], [-2.65, -6.29, 13.84], [-11.24, -2.99, 14.11], [-11.13, -0.54, 15.54], [-12.87, -4.5, 15.66], [-2.51, -8.38, 17.01], [-11.44, -5.31, 17.82], [-3.0, -6.14, 31.78], [-6.26, -3.53, 30.56], [-3.08, -4.41, 29.91], [-5.3, -5.5, 29.38], [-2.24, -6.35, 28.52], [-5.27, -3.8, 27.46], [-2.21, -4.65, 26.66], [-4.4, -5.75, 26.11], [-11.82, -0.27, 25.32], [-4.37, -4.05, 24.22], [-11.79, 1.43, 23.42], [-3.49, -6.0, 22.9], [-5.67, -3.68, 22.04], [-3.45, -4.31, 21.01], [-6.48, -5.16, 20.17], [-2.49, -6.35, 19.94], [-8.25, -2.97, 31.78], [-11.5, -0.36, 30.56], [-8.32, -1.25, 29.91], [-10.55, -2.33, 29.38], [-7.49, -3.18, 28.52], [-10.52, -0.64, 27.46], [-7.46, -1.49, 26.66], [-9.64, -2.59, 26.11], [-6.58, -3.44, 25.32], [-9.62, -0.89, 24.23], [-6.54, -1.74, 23.43], [-8.73, -2.84, 22.92], [-10.92, -0.54, 22.07], [-8.72, -1.15, 21.06], [-11.69, -2.06, 20.2], [-7.82, -3.1, 19.85], [-3.88, -9.31, 31.78], [-7.13, -6.7, 30.56], [-3.95, -7.58, 29.91], [-6.18, -8.67, 29.38], [-3.12, -9.51, 28.52], [-6.15, -6.97, 27.46], [-3.09, -7.82, 26.66], [-5.27, -8.92, 26.11], [-12.7, -3.44, 25.32], [-5.25, -7.22, 24.24], [-12.66, -1.74, 23.45], [-4.35, -9.17, 22.94], [-6.53, -6.85, 22.06], [-4.33, -7.53, 21.08], [-7.3, -8.37, 20.25], [-3.41, -9.45, 19.81], [-9.12, -6.14, 31.78], [-12.38, -3.53, 30.56], [-9.2, -4.41, 29.91], [-11.42, -5.5, 29.38], [-8.36, -6.35, 28.52], [-11.4, -3.8, 27.46], [-8.33, -4.65, 26.66], [-10.52, -5.75, 26.11], [-7.45, -6.6, 25.32], [-10.49, -4.05, 24.25], [-7.4, -4.91, 23.43], [-9.61, -6.01, 22.94], [-11.76, -3.67, 22.1], [-9.56, -4.34, 21.1], [-12.58, -5.16, 20.34], [-8.66, -6.33, 19.9], [-1.26, 0.19, 31.78], [-8.01, -9.86, 30.56], [-4.82, -10.74, 29.91], [-3.55, 0.83, 29.38], [-0.49, -0.02, 28.52], [-7.02, -10.13, 27.46], [-3.96, -10.98, 26.66], [-2.65, 0.58, 26.11], [-10.07, 6.06, 25.32], [-6.12, -10.39, 24.25], [-13.53, -4.92, 23.44], [-1.74, 0.32, 22.92], [-7.4, -10.0, 22.1], [-5.18, -10.64, 21.09], [-4.77, 1.22, 20.3], [-0.78, 0.08, 19.82], [-6.5, 3.36, 31.78], [-13.25, -6.7, 30.56], [-10.07, -7.58, 29.91], [-8.8, 4.0, 29.38], [-5.74, 3.15, 28.52], [-12.27, -6.97, 27.46], [-9.21, -7.82, 26.66], [-7.9, 3.74, 26.11], [-4.83, 2.89, 25.32], [-11.37, -7.23, 24.24], [-8.28, -8.07, 23.45], [-6.98, 3.48, 22.91], [-12.67, -6.89, 22.09], [-10.45, -7.49, 21.08], [-10.0, 4.34, 20.21], [-6.04, 3.3, 19.72], [-2.13, -2.97, 31.78], [-5.38, -0.36, 30.56], [-2.2, -1.25, 29.91], [-4.43, -2.33, 29.38], [-1.37, -3.18, 28.52], [-4.4, -0.64, 27.46], [-1.34, -1.49, 26.66], [-3.52, -2.59, 26.11], [-10.95, 2.89, 25.32], [-3.5, -0.89, 24.23], [-10.92, 4.59, 23.45], [-2.62, -2.84, 22.87], [-4.8, -0.54, 22.06], [-2.59, -1.11, 21.03], [-5.65, -2.0, 20.18], [-1.7, -3.05, 19.79], [-7.38, 0.19, 31.78], [-10.63, 2.8, 30.56], [-7.45, 1.92, 29.91], [-9.67, 0.83, 29.38], [-6.61, -0.02, 28.52], [-9.65, 2.53, 27.46], [-6.58, 1.68, 26.66], [-8.77, 0.58, 26.11], [-5.7, -0.27, 25.32], [-8.74, 2.28, 24.23], [-5.66, 1.42, 23.43], [-7.87, 0.34, 22.89], [-10.02, 2.67, 22.08], [-7.81, 2.06, 21.02], [-10.9, 1.21, 20.3], [-6.9, 0.04, 19.89]], "relaxed_positions_A": [[-7.87, -2.7, 6.62], [-9.62, -5.89, 7.19], [-9.62, -2.03, 8.57], [-7.87, -4.32, 8.77], [-7.88, -0.47, 10.12], [-9.62, -3.66, 10.72], [-9.52, 0.03, 13.66], [-7.86, -3.15, 14.42], [-7.83, -0.62, 15.71], [-9.8, -4.58, 15.94], [-9.69, -2.09, 17.27], [-7.79, -5.17, 17.63], [-7.87, 3.63, 6.62], [-9.62, 0.44, 7.19], [-9.62, 4.3, 8.57], [-7.87, 2.01, 8.77], [-11.37, -6.8, 10.12], [-9.62, 2.67, 10.72], [-13.09, -6.26, 13.72], [-7.84, 3.32, 14.22], [-11.4, -6.91, 15.73], [-9.45, 1.74, 15.76], [-9.63, 4.17, 17.3], [-7.86, 1.13, 17.76], [-4.37, -2.7, 6.62], [-6.12, -5.89, 7.19], [-6.12, -2.03, 8.57], [-4.37, -4.32, 8.77], [-4.38, -0.47, 10.12], [-6.12, -3.66, 10.72], [-6.14, -0.01, 13.69], [-4.34, -3.08, 14.2], [-4.37, -0.6, 15.61], [-5.89, -4.61, 15.83], [-6.01, -2.17, 17.26], [-4.46, -5.3, 18.02], [-7.87, -9.03, 6.62], [-6.12, 0.44, 7.19], [-9.62, -8.36, 8.57], [-4.37, 2.01, 8.77], [-7.88, -6.8, 10.12], [-6.12, 2.67, 10.72], [-9.65, -6.2, 13.78], [-7.93, -9.35, 14.23], [-7.88, -6.89, 15.66], [-6.16, 1.7, 15.81], [-9.64, -8.54, 17.1], [-4.41, 0.99, 17.76], [-0.87, -2.7, 6.62], [-2.62, -5.89, 7.19], [-2.62, -2.03, 8.57], [-11.37, 2.01, 8.77], [-0.88, -0.47, 10.12], [-2.62, -3.66, 10.72], [-2.65, 0.09, 13.65], [-0.91, -3.16, 14.34], [-0.91, -0.59, 15.58], [-2.81, -4.64, 15.92], [-2.63, -2.17, 17.11], [-11.29, 1.12, 17.61], [-4.37, -9.03, 6.62], [-2.62, 0.44, 7.19], [-6.12, -8.36, 8.57], [-4.37, -10.65, 8.77], [-4.38, -6.8, 10.12], [-6.12, -9.99, 10.72], [-6.08, -6.34, 13.77], [-4.37, -9.44, 14.46], [-4.43, -6.96, 15.85], [-6.37, -10.93, 15.78], [-6.27, -8.49, 17.4], [-4.44, -11.52, 17.52], [-11.37, -2.7, 6.62], [-13.11, -5.89, 7.19], [-2.62, -8.36, 8.57], [-11.37, -4.32, 8.77], [-11.37, -0.47, 10.12], [-13.11, -3.66, 10.72], [-2.7, -6.32, 13.81], [-11.33, -3.05, 14.23], [-11.26, -0.53, 15.58], [-12.89, -4.6, 15.85], [-2.47, -8.48, 17.23], [-11.41, -5.32, 17.97], [-3.02, -6.15, 32.02], [-6.27, -3.54, 30.8], [-3.09, -4.42, 30.15], [-5.31, -5.51, 29.62], [-2.25, -6.36, 28.76], [-5.29, -3.81, 27.71], [-2.22, -4.66, 26.9], [-4.41, -5.76, 26.36], [-11.83, -0.28, 25.56], [-4.39, -4.06, 24.47], [-11.79, 1.41, 23.67], [-3.5, -6.0, 23.17], [-5.67, -3.7, 22.26], [-3.44, -4.32, 21.29], [-6.48, -5.18, 20.39], [-2.58, -6.32, 20.14], [-8.26, -2.99, 32.02], [-11.52, -0.38, 30.8], [-8.33, -1.26, 30.15], [-10.56, -2.35, 29.62], [-7.5, -3.19, 28.76], [-10.53, -0.65, 27.71], [-7.47, -1.5, 26.9], [-9.66, -2.6, 26.36], [-6.59, -3.45, 25.56], [-9.64, -0.89, 24.47], [-6.56, -1.75, 23.67], [-8.75, -2.85, 23.17], [-10.93, -0.54, 22.28], [-8.71, -1.17, 21.3], [-11.77, -2.03, 20.41], [-7.87, -3.13, 20.1], [-3.89, -9.32, 32.02], [-7.14, -6.71, 30.8], [-3.96, -7.59, 30.15], [-6.19, -8.68, 29.62], [-3.13, -9.53, 28.76], [-6.16, -6.98, 27.71], [-3.1, -7.83, 26.9], [-5.28, -8.93, 26.36], [-12.71, -3.45, 25.56], [-5.27, -7.23, 24.48], [-12.67, -1.75, 23.68], [-4.37, -9.18, 23.19], [-6.54, -6.86, 22.28], [-4.33, -7.51, 21.34], [-7.29, -8.36, 20.44], [-3.46, -9.47, 20.1], [-9.14, -6.15, 32.02], [-12.39, -3.54, 30.8], [-9.21, -4.42, 30.15], [-11.43, -5.51, 29.62], [-8.37, -6.36, 28.76], [-11.41, -3.81, 27.71], [-8.34, -4.66, 26.9], [-10.53, -5.76, 26.36], [-7.46, -6.61, 25.56], [-10.51, -4.06, 24.48], [-7.42, -4.92, 23.67], [-9.62, -6.02, 23.19], [-11.78, -3.67, 22.31], [-9.57, -4.35, 21.34], [-12.58, -5.16, 20.53], [-8.66, -6.34, 20.18], [-1.27, 0.18, 32.02], [-8.02, -9.87, 30.8], [-4.84, -10.75, 30.15], [-3.56, 0.82, 29.62], [-0.51, -0.03, 28.76], [-7.03, -10.15, 27.71], [-3.97, -11.0, 26.9], [-2.66, 0.57, 26.36], [-10.09, 6.05, 25.56], [-6.14, -10.4, 24.48], [-13.54, -4.93, 23.68], [-1.76, 0.31, 23.17], [-7.42, -10.01, 22.3], [-5.19, -10.65, 21.34], [-4.76, 1.17, 20.5], [-0.78, 0.06, 20.07], [-6.51, 3.35, 32.02], [-13.26, -6.71, 30.8], [-10.08, -7.59, 30.15], [-8.81, 3.99, 29.62], [-5.75, 3.14, 28.76], [-12.28, -6.98, 27.71], [-9.22, -7.83, 26.9], [-7.91, 3.73, 26.36], [-4.84, 2.88, 25.56], [-11.39, -7.24, 24.48], [-8.3, -8.09, 23.68], [-7.0, 3.47, 23.15], [-12.67, -6.89, 22.29], [-10.44, -7.49, 21.33], [-10.01, 4.31, 20.4], [-6.02, 3.27, 20.0], [-2.14, -2.99, 32.02], [-5.4, -0.38, 30.8], [-2.21, -1.26, 30.15], [-4.44, -2.35, 29.62], [-1.38, -3.19, 28.76], [-4.41, -0.65, 27.71], [-1.35, -1.5, 26.9], [-3.54, -2.6, 26.36], [-10.96, 2.88, 25.56], [-3.52, -0.9, 24.47], [-10.93, 4.57, 23.68], [-2.63, -2.85, 23.14], [-4.81, -0.56, 22.28], [-2.59, -1.13, 21.28], [-5.68, -2.03, 20.39], [-1.72, -3.06, 20.04], [-7.39, 0.18, 32.02], [-10.64, 2.79, 30.8], [-7.46, 1.91, 30.15], [-9.68, 0.82, 29.62], [-6.63, -0.03, 28.76], [-9.66, 2.52, 27.71], [-6.59, 1.67, 26.9], [-8.78, 0.57, 26.36], [-5.71, -0.28, 25.56], [-8.77, 2.27, 24.47], [-5.68, 1.41, 23.67], [-7.88, 0.33, 23.14], [-10.05, 2.65, 22.27], [-7.83, 2.05, 21.25], [-10.95, 1.18, 20.47], [-6.9, 0.02, 20.17]], "largest_force_eV_per_A": 0.06}, "notes_on_the_results": {"warnings": ["MoTe₂ has few states at its Fermi level, which its faces, strain or doping can therefore move, and it's calculated without spin–orbit coupling."]}, "run_times": ["structure search with the learned potential PET-MAD and D3 (212 atoms): 422 s on 16 vCPUs (AMD EPYC).", "r²SCAN+rVV10 relaxation of a slab in our DFT code, 7 runs (84 to 212 atoms): 120 to 2,668 s each on 16 vCPUs (Intel Xeon).", "r²SCAN+rVV10 single point of a slab in our DFT code, 3 runs (212 atoms): 491 to 778 s each on 60 vCPUs (Intel Xeon).", "r²SCAN+rVV10 single point of a slab in our DFT code, 4 runs (84 to 128 atoms): 98 to 179 s each on 16 vCPUs (AMD EPYC, Intel Xeon)."]}